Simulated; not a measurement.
{"material": "amorphous Hf₈₂Zr₁₀La₈ oxide", "nominal_atomic_percent": {"Hf": 27.7, "La": 2.7, "O": 66.22, "Zr": 3.38}, "how_its_cells_were_made": "The learned potential PET-MAD-S 1.6 cooled 6 melts of about 100 atoms (starting temperature 4300 to 4500 K) at 94 to 99 K/ps, with its pressure corrected to DFT's, to 45% of their starting temperature, and then to 300 K in a few ps. VASP, in r²SCAN+rVV10 without spin, then relaxed each glass's atoms and volume at 0 K. Springs kept the hot anions from pairing. So fast a quench leaves more disorder than a real glass has, and the composition may really crystallise or unmix.", "cells": 6, "density": {"method": "The volume that VASP's r²SCAN+rVV10 gave after the learned potential's quench.", "known_error": "It was 4% from the measured density (root mean square) in 45 oxide glasses and dense films.", "g_per_cm3": 8.91}, "thermal_conductivity": {"method": "Calculated by the harmonic theory of Allen and Feldman, in r²SCAN+rVV10 without spin, by our plane-wave PAW DFT code. That relaxed each cell's atoms again at its volume, to 0.003 eV/Å, and found its force constants by perturbation theory, at 500 eV and Γ. They were interpolated to 4×4×4 wavevectors, with the long-ranged forces of the Born charges. A mode's diffusivity sums its couplings to the others by the heat flux, and we gave that sum's delta function a Gaussian's standard deviation of 1.1 to 1.2 meV, which is four spacings of the lower half of the modes. The modes have Bose–Einstein statistics, and the structure is frozen at every temperature. Anharmonicity, the long free paths of sound waves, any electrons' heat and a film's interfaces are left out.", "known_error": "It usually reads low, and it failed its check on films. For about 55 bulk oxide glasses at room temperature, it gave a median 0.8 of the measured value, and 0.65 to 1.1 for eight in ten. About a quarter of those were measured as diffusivities, which we multiplied by our own heat capacities. For 19 oxide and nitride films the median was 0.8 too, but that range was 0.5 to 1.6, and it predicted the changes between one laboratory's films no better than assuming none. In–Zn and In–Ga–Zn oxides read 0.45 to 0.75, and no oxide of Hf or Zr could be checked. Other temperatures are nearly unchecked, and the cold values can be much lower still, as Si₃N₄'s was at 100 K.", "numerical_tests": "In tests on three to fourteen oxide cells each, other k-points, a higher cutoff or HSE06 moved the value at 300 K by under 2%. Twice the atoms moved Al₂O₃'s by 2%, and SiO₂'s by −1 ± 8%. VASP's force constants, with our own sum, agreed within 3% in two cells.", "cautions": ["Some of these results are doubtful; see the notes after them."], "at_300_k_w_per_m_k": 0.856, "its_standard_error_over_the_cells": 0.01, "by_cell_at_300_k_w_per_m_k": {"1": 0.84, "2": 0.852, "3": 0.807, "4": 0.848, "5": 0.896, "6": 0.892}, "thermal_diffusivity_at_300_k_mm2_per_s": 0.337, "by_temperature_w_per_m_k": {"100 K": 0.42, "150 K": 0.582, "200 K": 0.704, "250 K": 0.793, "300 K": 0.856, "400 K": 0.934, "500 K": 0.978, "600 K": 1.0}, "notes_on_the_results": {"cautions": ["In cell 6, some interpolated modes away from Γ are imaginary, and are left out."]}}, "minimum_thermal_conductivity": {"method": "Cahill and Pohl's formula, for comparison, with the speeds of sound from Voigt's averages of VASP's r²SCAN+rVV10 elastic constants. For those a learned potential proposed how the ions follow a strain.", "known_error": "For about 75 oxides and nitrides, the value at 300 K was a median 1.0 times the measured one, and 0.7 to 1.6 for eight in ten. Such cells' Young's moduli average about a fifth under the measured ones, so the speeds are probably a tenth low.", "longitudinal_and_transverse_speeds_km_per_s": [4.82, 2.48], "at_300_k_w_per_m_k": 0.91, "at_high_temperature_w_per_m_k": 1.0}, "thermodynamics": {"method": "Our harmonic sums over the same r²SCAN+rVV10 modes of our DFT code, at constant volume.", "known_error": "They weren't checked against measurements. They leave out anharmonicity, expansion, the glass transition and the configurational entropy.", "heat_capacity_j_per_g_k": {"100 K": 0.121, "150 K": 0.18, "200 K": 0.226, "250 K": 0.26, "300 K": 0.285, "400 K": 0.316, "500 K": 0.334, "600 K": 0.345}, "vibrational_entropy_at_300_k_j_per_k_and_mole_of_atoms": 20.5, "zero_point_energy_mev_per_atom": 66.4}, "vibrations": {"method": "Our sums over the same harmonic r²SCAN+rVV10 modes and Allen–Feldman diffusivities of our DFT code, with the cells pooled. A participation ratio is 1 where all atoms share a mode's energy equally.", "known_error": "They weren't checked against measurements. In four cells of various glasses, VASP's wavenumbers agreed within about 5 cm⁻¹ (root mean square). So small a cell describes the lowest band poorly, and overstates a localised mode's participation ratio.", "columns": ["per cent of the modes", "their mean diffusivity in mm²/s", "per cent of the conductivity at 300 K", "their mean participation ratio at Γ", "per cent of the infrared intensity at Γ, by the Born charges of every cell"], "by_wavenumber_per_cm": {"0 to 50": [1.8, 0.791, 5.5, 0.16, 0.2], "50 to 100": [8.4, 0.457, 14.8, 0.23, 1.0], "100 to 150": [10.4, 0.393, 15.5, 0.27, 1.7], "150 to 200": [9.1, 0.348, 11.6, 0.32, 3.7], "200 to 250": [8.3, 0.257, 7.6, 0.35, 6.9], "250 to 300": [7.0, 0.266, 6.3, 0.34, 13.0], "300 to 350": [6.7, 0.3, 6.4, 0.34, 16.3], "350 to 400": [6.7, 0.321, 6.5, 0.34, 15.9], "400 to 450": [7.1, 0.329, 6.4, 0.35, 11.5], "450 to 500": [7.2, 0.31, 5.7, 0.33, 9.5], "500 to 550": [6.6, 0.292, 4.5, 0.32, 7.2], "550 to 600": [5.8, 0.279, 3.5, 0.29, 5.2], "600 to 650": [4.2, 0.286, 2.3, 0.28, 2.9], "650 to 700": [3.2, 0.287, 1.6, 0.28, 1.5], "700 to 750": [3.8, 0.222, 1.3, 0.22, 1.6], "750 to 800": [2.5, 0.132, 0.5, 0.15, 1.0], "800 to 850": [0.9, 0.056, 0.1, 0.06, 0.6], "850 to 900": [0.2, 0.019, 0.0, 0.03, 0.2]}}, "dielectric_response": {"method": "Perturbation theory in r²SCAN+rVV10 by our DFT code, on a shifted 2×2×2 mesh, with the ions' part from the harmonic modes at Γ. One soft mode can dominate that part in a cell, so these are medians over every cell.", "known_error": "These weren't themselves checked against measurements. In 356 oxide cells both constants were a median 2% above those of a method in VASP, whose static constant erred by about 25% against measured oxides. That one was 1.6 to 1.8 times too high for five of nine films with much La or Zr, and only 0.4 to 0.6 of the four highest measured constants, those of Nb₂O₅, SrTa₂O₆, LaLuO₃ and a bismuth borate.", "electronic_dielectric_constant": 4.45, "static_dielectric_constant": 22.0, "mean_born_charges_e": {"Hf": 4.97, "La": 4.35, "O": -2.52, "Zr": 5.09}}, "run_times": ["r²SCAN+rVV10 relaxation, perturbation theory with a field and Allen–Feldman sums in our DFT code, 6 runs (98 to 103 atoms): 727 to 864 s each on 16 vCPUs (AMD EPYC)."]}